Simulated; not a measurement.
{"formula": "Ce", "space_group": "P6_3/mmc", "property": "optical response and colour of a metal", "method": {"name": "r²SCAN", "program": "dft", "known_error": "In our tests on 21 metals, its reflectance near 633 nm missed the measured one by 4 percentage points in the median, but by 19 to 28 in copper, TiN and AuAl₂, and in an earlier test by 38 in VN."}, "notes": ["The spectrum is that of independent particles, without local fields or spin–orbit coupling. The free electrons' damping isn't calculated, but taken as 0.1 eV. The transitions between bands are smeared by 0.1 eV, and their lifetimes, which would smooth peaks and dips, are left out.", "A reflectance is a flat surface's at normal incidence, and the colour is that of its mirror reflection in daylight. They and ε are means over polarisations. The film is free-standing and has that mean ε, and the sunlight is AM1.5G. The sphere is far smaller than the wavelength, and a value for a range is a mean over photon energy. The dip is the lowest clear local minimum from 390 to 750 nm, and its place is only rough.", "Correlation, which makes the electrons of a narrow f band heavier, is left out, so the real plasma energies are probably lower. r²SCAN misplaces the f levels of Ce, so the transitions from or to them are unreliable.", "The lowest plasmon is taken as the first energy at which ε₁ rises through zero with an ε₂ under 2, or under 5 if that zero is sharp. The strongest peak of energy loss can lie far higher. Over 8 eV ε₁ often grazes zero, so the plasmon can be many eV wide, and another zero could have counted. Its energy hasn't been tested against measurement.", "The remaining notes are on the crystal's structure and ground state.", "A real form can lie above another if it is made at high pressure or temperature. DFT can also misrank two forms, as r²SCAN puts rutile above anatase, and hcp Co above bcc.", "r²SCAN leaves the 4f electron of trivalent Ce at the Fermi level, which can make an insulator a metal. A partly filled 4f shell has several states in r²SCAN, and a calculation can end in one that is up to 0.1 eV per atom above the lowest."], "caution": "The crystal's structure or ground state is in some doubt; see the notes after the results.", "structure": {"cell": {"a": 3.306, "c": 10.914}, "sites": [["Ce", "2a", 0, 0, 0], ["Ce", "2c", "1/3", "2/3", 0.25]], "relaxed_in": "r²SCAN", "starting_structure": "a calculated one from the Materials Project"}, "values": {"unscreened_plasma_energy_of_free_electrons_eV": 4.21, "polarisation_of_plasmon_and_onset": "none, as they are those of the mean ε", "lowest_plasmon_eV": 10.98, "interband_onset_eV": null, "reflectance_percent": {"450 nm": 72, "550 nm": 74, "633 nm": 70, "650 nm": 69}, "permittivity_at_633_nm": {"ε1": -10, "ε2": 46}, "dip_in_reflectance": {"wavelength_nm": 660, "reflectance_percent": 69}, "interband_ε2": {"0.5 eV": 185, "0.75 eV": 124, "1 eV": 80, "1.25 eV": 56, "1.5 eV": 50, "2 eV": 47, "3 eV": 22, "5 eV": 4.3}, "plasmonic_quality_−ε1/ε2_at_633_nm": 0.23, "colour_CIELAB": {"L*": 88, "a*": -1, "b*": 1, "C*": 1}, "sunlight_absorbed_by_an_opaque_piece_percent": 25, "daylight_through_a_10_nm_film_percent": 9, "width_of_hyperbolic_range_eV": 0.0, "absorption_of_a_small_sphere_in_water_um2_per_um3": {"400 to 700 nm": 6.9, "700 to 1350 nm": 2.4}, "mean_interband_ε2_from_800_to_2500_nm": 92}, "ground_state": {"method": "r²SCAN", "program": "dft", "energy_above_hull_meV_per_atom": 70, "magnetic_order": "none"}, "notes_on_the_results": {"notes": ["The free electrons' plasma energy is 4.21 eV (4.2 across c and 4.3 along c). With the transitions between bands, the lowest plasmon lies at 10.98 eV, where the mean ε₁ rises through zero and ε₂, with the free electrons' part, is 0.31.", "The mean ε₂ of the transitions between bands is already over 1 at 0.3 eV, the lowest energy that is looked at, so no onset is given. A clear window, in which it stays under 1 just above the plasmon, is looked for only where the plasmon lies under 5 eV.", "At 633 nm, depending on the polarisation, it reflects 69% across c and 71% along c, a contrast of 2 points.", "The absorption of a small sphere of it in water has no strong, clear peak between 0.5 and 5 eV, but rises to 55 μm² per μm³ by 5 eV. The sphere's plasmon needs ε₁ near −3.5 and a small ε₂.", "The remaining notes are on the crystal's structure and ground state.", "Another structure of this formula, a measured one (COD 9010987) in space group Fm-3m, lies 68 meV per atom below the crystal."]}, "run_times": {"this_property": ["r²SCAN single point with independent-particle optics (4 atoms, 676 k-points, 104 bands, k·p interpolation between the k-points): 52 s on 4 vCPUs (AMD EPYC)."]}}